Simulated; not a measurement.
{"formula": "KSmS2", "space_group": "R-3m", "property": "lattice thermal conductivity", "of": {"temperature_K": 300}, "method": {"name": "the phonons' Boltzmann equation with three-phonon, four-phonon and isotope scattering, and wave-like tunnelling between branches, on forces from r²SCAN+rVV10", "program": "Our DFT code, phono3py 4.13 and FourPhonon 1.3, with our own scripts for the force constants", "known_error": "In our test of r²SCAN near 300 K on 44 crystals that are bonded in three dimensions, it lay typically 13% above single crystals' measured values and 50% above polycrystals', and one in ten was off by a factor of 2."}, "notes": ["The conductivity is a mean over directions, for the perfect lattice as it is at 0 K, whether or not that survives to this temperature.", "The force constants were fitted to the forces in 108 randomly displaced supercells, with Born charges found by perturbation theory in our DFT code with r²SCAN.", "The strongest bonds set the cubic forces' share, which says little of a loosely held atom.", "The carriers' medians are weighted by the heat that each mode carries, and that of the free path needn't be the product of the other two. These medians follow whichever modes still carry the heat, so more scattering can raise them.", "The carriers' speed along a direction is only its part that way, and the figures that name no direction are of the mean.", "Branches are counted from the lowest at each wavevector.", "The phonons' mesh has 3,969 wavevectors, and a listed mode's share of the heat is that of all its equivalent wavevectors together. The modes nearest Γ also stand for the longer waves that the mesh misses, so their shares, and those of the lowest frequencies, depend on the mesh.", "Tunnelling between branches is in the conductivity, and is left out of the shares of the heat and of the medians.", "The grains' walls are taken to scatter every phonon. The values by axis within one grain include tunnelling.", "The 4f levels of Sm, which scatter phonons and hold heat in a real crystal, are left out.", "Wavevectors q are in the reciprocal axes of the conventional cell.", "Our tests of these vibrations against measurement had no crystal with a partly filled 4f shell in the core.", "The remaining notes are on the crystal's structure and ground state.", "Sm is calculated as trivalent, with its 4f electrons held in the core, so their moment and levels are left out. Its PAW file is pslibrary's, regenerated with an added f projector that was set by agreement with VASP.", "Sm's empty 4f level may really lie below the conduction band, and narrow the gap.", "The gap in r²SCAN+rVV10 is usually too narrow, unless a real 4f level lies inside it."], "values": {"conductivity_W_per_m_K": 4.7, "conductivity_by_axis_W_per_m_K": {"a": 5.6, "b": 5.6, "c": 2.8}, "isotopically_pure_conductivity_W_per_m_K": 4.8, "conductivity_in_100_nm_grains_W_per_m_K": 3.3, "conductivity_by_axis_within_one_100_nm_grain_W_per_m_K": {"a": 4.2, "b": 4.2, "c": 1.6}, "frequency_below_which_heat_is_carried_in_100_nm_grains_cm-1": {"50%": 76, "90%": 140}, "percent_of_heat_by_the_lowest_three_branches_in_100_nm_grains": 78, "lattice_thermal_diffusivity_mm2_per_s": 3.2, "isochoric_heat_capacity_MJ_per_m3_K": 1.46, "heat_carriers": {"median_free_path_nm": 23, "median_speed_km_per_s": 2.3, "median_lifetime_ps": 10, "percent_of_heat_capacity_that_carries_half_the_heat": 3.0}, "heat_carriers_along_the_best_direction": {"median_speed_km_per_s": 1.8, "median_lifetime_ps": 9.4, "percent_of_heat_capacity_that_carries_half_the_heat": 2.3}, "heat_carriers_along_the_worst_direction": {"median_speed_km_per_s": 1.7, "median_lifetime_ps": 28, "percent_of_heat_capacity_that_carries_half_the_heat": 0.29}, "frequency_below_which_heat_is_carried_cm-1": {"50%": 65, "90%": 126}, "percent_of_heat_by_frequency_cm-1": {"0 to 20": 10, "20 to 40": 19, "40 to 60": 16, "60 to 80": 19, "80 to 100": 15, "100 to 120": 8, "120 to 140": 5, "140 to 160": 2, "160 to 180": 0, "180 to 200": 1, "over 200": 4}, "percent_of_heat_by_branch": {"1": 24, "2": 30, "3": 30, "4": 5, "5": 3, "6": 2, "7 to 12": 5}, "modes_that_carry_the_most_heat": [{"branch": 3, "at": "q = (1/21, 0, 0)", "equivalent_wavevectors": 6, "frequency_cm-1": 22, "speed_km_per_s": 5.1, "lifetime_ps": 49, "percent_of_heat": 2.7}, {"branch": 2, "at": "q = (1/21, 0, 1/3)", "equivalent_wavevectors": 6, "frequency_cm-1": 18, "speed_km_per_s": 2.8, "lifetime_ps": 160, "percent_of_heat": 2.5}, {"branch": 1, "at": "q = (0, 1/21, 1/3)", "equivalent_wavevectors": 6, "frequency_cm-1": 18, "speed_km_per_s": 2.7, "lifetime_ps": 140, "percent_of_heat": 2.3}, {"branch": 3, "at": "q = (0, 0, 1/3)", "equivalent_wavevectors": 2, "frequency_cm-1": 22, "speed_km_per_s": 4.2, "lifetime_ps": 120, "percent_of_heat": 2.0}, {"branch": 1, "at": "q = (1/21, 0, 1/3)", "equivalent_wavevectors": 6, "frequency_cm-1": 17, "speed_km_per_s": 2.4, "lifetime_ps": 140, "percent_of_heat": 1.6}, {"branch": 2, "at": "q = (1/21, 0, 0)", "equivalent_wavevectors": 6, "frequency_cm-1": 13, "speed_km_per_s": 3.1, "lifetime_ps": 70, "percent_of_heat": 1.4}, {"branch": 3, "at": "q = (0, 1/21, 1/3)", "equivalent_wavevectors": 6, "frequency_cm-1": 29, "speed_km_per_s": 4.2, "lifetime_ps": 35, "percent_of_heat": 1.3}, {"branch": 3, "at": "q = (1/21, 1/21, 0)", "equivalent_wavevectors": 6, "frequency_cm-1": 38, "speed_km_per_s": 4.8, "lifetime_ps": 31, "percent_of_heat": 1.2}], "heat_capacity_weighted_anharmonic_linewidth_percent_of_frequency": 1.4, "cubic_forces_at_classical_thermal_displacements_percent_of_harmonic": 20, "four_phonon_percent_of_heat_carrying_phonons_scattering": 7, "tunnelling_percent_of_conductivity": 2}, "structure": {"cell": {"a": 4.11, "c": 21.831}, "sites": [["K", "3a", 0, 0, 0], ["Sm", "3b", 0, 0, 0.5], ["S", "6c", 0, 0, 0.2362]], "relaxed_in": "r²SCAN+rVV10", "starting_structure": "a measured one from the Crystallography Open Database"}, "ground_state": {"method": "r²SCAN+rVV10", "program": "our DFT code", "energy_above_hull_meV_per_atom": 0, "magnetic_order_without_4f_moments": "none"}, "notes_on_the_results": {"notes": ["The conductivity would be 9% higher without four-phonon scattering, and 1% lower in the relaxation-time approximation.", "Our own correction for the longest sound waves, which phono3py's mesh samples poorly, gives 7% of the conductivity.", "By the fitted force constants, the lowest optical mode at Γ is 104 cm⁻¹, moving the atoms mostly perpendicular to c, with 75% of its kinetic energy on K and 24% on Sm; and the lowest mode of the waves that double the cell, at q = (0, 0, 3/2), is 43 cm⁻¹, moving the atoms mostly perpendicular to c, with 79% of its kinetic energy on Sm and 21% on S. A mode can be low because its atoms are heavy, so these shares needn't show which atom is held most loosely.", "A separate calculation of its harmonic spectrum, by frozen waves, found no imaginary mode at its own wavevectors."]}, "run_times": {"this_property": ["Drawing of randomly displaced supercells: 1 s on 4 vCPUs (AMD EPYC).", "Our DFT code, r²SCAN+rVV10 single point, 56 runs: from 6 s (20 atoms, 18 k-points) to 19 s (32 atoms, 24 k-points) on 16 vCPUs, summing to 10 min.", "Our DFT code, r²SCAN+rVV10 single point, 56 runs: from 9 s (16 atoms, 2×2×2 k-mesh) to 27 s (24 atoms, 12 k-points) on 4 vCPUs (AMD EPYC), summing to 16 min.", "Our DFT code, r²SCAN DFPT permittivity and Born charges with their ground state (4 atoms, 108 k-points, 256-point k-mesh for the field's response in a reduced basis, 400-point k-mesh for the sum of the electric susceptibility): 99 s on 4 vCPUs (AMD EPYC).", "phono3py and FourPhonon, phonon Boltzmann transport with three-phonon scattering and randomly sampled four-phonon processes, after a fit of force constants to given forces (4 atoms, 3,969 three-phonon q-points): 5.2 min on 16 vCPUs (AMD EPYC).", "Together these used 5.3 vCPU-hours."]}}